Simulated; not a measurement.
{"property": "binding energies and charge levels of a defect pair", "host": "crystalline InGaZnO₄, with Ga and Zn ordered in rows", "formula": "InGaZnO4", "space_group": "P2/m", "defect": "an interstitial F next to an interstitial F", "symbol": "F_i–F_i", "method": "The defects' values and the gaps are calculated by DFT, and not measured. The main ones are the hybrid HSE06's, with PBE0's and r²SCAN's beside them where those were obtained. The program is the DFT code, a plane-wave PAW code, at 420 eV, with one mean-value k-point in each supercell. In every functional the cell is held at r²SCAN's lattice, and the host's sites and the distances between them are r²SCAN's. At each charge r²SCAN relaxed many starts in the small cell (sites, bonds made or broken, spins and random moves), and the best of those in the main cell. HSE06 then relaxed the best few at the charges that might be stable, with further starts where a carrier might settle on one atom. PBE0, whose gap is wider, relaxed HSE06's lowest states again. Charged cells have Kumagai and Oba's correction (Phys. Rev. B 89, 195205), by our own code, with the static permittivity. Band edges are the perfect crystal's in the same functional, a hybrid's from a coarse mesh plus r²SCAN's change to a fine one, and they aren't shifted to the measured gap. As a check of the size, r²SCAN's lowest structures were relaxed again in the large cell. There is no spin–orbit coupling, dispersion term or vibrational energy. Each run's spin is collinear and fixed. Open shells with no net spin were tried only on dangling bonds in a covalent crystal, or where some moments had turned over by themselves. Holes on separate anions were mostly tried only with parallel spins, so their net spin is undecided.", "known_error": "Against 60 measured levels of pairs, most of them in Si and none a deep one in an oxide, this method's HSE06 missed by 0.09 eV on average and by at most 0.42, so close levels or spins may be in the wrong order, and 14 of the 60 came out metastable or at or beyond a band's edge. Against 18 measured binding energies HSE06 missed by 0.21 eV on average and by at most 0.74, nearly always binding too strongly. Other functionals' values weren't checked against measurements. Levels in wide-gap oxides and nitrides are probably less sure, since they move with the share of exact exchange. The large cell moved about 95% of r²SCAN's levels and bindings by 0.09 eV or less, though it tends to move a layered host's further. Searching 61 defects again, with three times the random moves, found a lower state in HSE06 for 5 of them, by 0.2 to 0.5 eV, and at 7 of 183 stable charges.", "definitions": "The two parts are nearest neighbours of their kinds of site, and an interstitial lies beside its partner or on an atom beside it. A binding energy is the separate parts' energy less the pair's, so it's positive where they attract. At a fixed charge the parts share it in the cheapest way that their counted states allow, which may leave a hole (h⁺) or an electron (e⁻) to the crystal. At a given Fermi level each has its own stable charge, and electrons come and go at that level. A neutral defect is the lowest of its neutral state and its charged ones with their carriers given to the crystal, at the band's edge or self-trapped. Each charge has the lowest sites, shape and spin that were found for it, so a level may join states on unlike sites. Levels are thermodynamic. Stable charges, structures and unlabelled values are HSE06's. A level at or just beyond an edge is of a localised state, and may lie inside the real gap, above all where HSE06's is too narrow. Another functional's values are for the same charges, from its own valence band, and may lie outside its own gap. They're left out where no such state was obtained in it, or its lowest isn't counted. A state isn't counted if a carrier has over 30% of its weight spread on the far half of the atoms, so shallow, hydrogen-like levels are missing, and such a donor or acceptor shows as charged across the gap. Nor is one in which the host breaks down at an extreme charge, by joining its anions with more holes than the parts bring or by further atoms leaving their sites, though most that have a milder charge's shape do count, as do most pairs with v_O at +2. Such states weren't searched in full. A state's energy is its cell's less the perfect cell's, with its electrons exchanged at the valence band's top and no reservoir for its atoms. Its nearest atoms are in Å from its middle. An atom's moment is the spin in its share of the cell, which can be a neighbour's dangling bond's. A small v is a vacancy.", "notes_with_values_in_HSE06_unless_they_name_another_method": ["Some of these results are doubtful; see the notes after them."], "band_gap_eV": {"HSE06": 2.98, "PBE0": 3.68, "r2SCAN": 1.78}, "binding_energies": {"at_fixed_charge": [{"reaction": "F_i(0) + F_i(0) → F_i–F_i(0)", "binding_eV": {"HSE06": 2.57, "PBE0": 2.57, "r2SCAN": 1.92, "r2SCAN_in_the_large_cell": 1.94}}, {"reaction": "F_i(-1) + F_i(-1) → F_i–F_i(-2)", "binding_eV": {"HSE06": 0.48, "PBE0": 0.48, "r2SCAN": 0.47, "r2SCAN_in_the_large_cell": 0.42}}], "by_fermi_level_in_HSE06": [{"fermi_level": "the valence band's top", "reaction": "F_i(+2) + F_i(+2) + 4 e⁻ → F_i–F_i(0)", "binding_eV": {"HSE06": 1.65}}, {"fermi_level": "mid-gap", "reaction": "F_i(-1) + F_i(-1) → F_i–F_i(0) + 2 e⁻", "binding_eV": {"HSE06": 1.39}}, {"fermi_level": "the conduction band's bottom", "reaction": "F_i(-1) + F_i(-1) → F_i–F_i(-2)", "binding_eV": {"HSE06": 0.48}}], "between_neutral_defects_in_HSE06": {"binding_eV": {"HSE06": 2.57}, "with_their_carriers_in_the_crystal": []}}, "stable_charges_in_HSE06": [0, -2], "charge_transition_levels": [{"transition": "(0/-2)", "above_valence_band_eV": {"HSE06": 1.95, "PBE0": 2.34, "r2SCAN": 0.93, "r2SCAN_in_the_large_cell": 0.96}, "below_conduction_band_in_HSE06_eV": 1.03}], "levels_of_metastable_charges_between": [{"transition": "(0/-1)", "above_valence_band_eV": {"HSE06": 2.13, "r2SCAN": 0.88}, "below_conduction_band_in_HSE06_eV": 0.85}, {"transition": "(-1/-2)", "above_valence_band_eV": {"HSE06": 1.76, "r2SCAN": 0.98}, "below_conduction_band_in_HSE06_eV": 1.22}], "parts_alone": {"F_i": {"stable_charges_in_HSE06": [2, 1, 0, -1], "charge_transition_levels": [{"transition": "(+2/+1)", "above_valence_band_eV": {"HSE06": 0.04, "PBE0": 0.41, "r2SCAN": -0.39}, "below_conduction_band_in_HSE06_eV": 2.95}, {"transition": "(+1/0)", "above_valence_band_eV": {"HSE06": 0.42, "PBE0": 0.8, "r2SCAN": -0.15}, "below_conduction_band_in_HSE06_eV": 2.56}, {"transition": "(0/-1)", "above_valence_band_eV": {"HSE06": 0.9, "PBE0": 1.29, "r2SCAN": 0.2, "r2SCAN_in_the_large_cell": 0.2}, "below_conduction_band_in_HSE06_eV": 2.08}]}}, "states": [{"method": "HSE06", "charge": 0, "stable_for_fermi_levels_eV": [0.0, 1.95], "net_spin_μB": 0, "structure": "One F lies between the sites, with 1 Ga at 1.90 Å, 2 Zn at 1.94 to 2.39 Å and 1 F at 2.41 Å. One O lies between the sites, with 1 O at 1.44 Å, 1 Ga at 1.94 Å and 1 Zn at 1.95 Å. One F lies between the sites, with 2 Ga at 1.91 to 1.93 Å, 1 Zn at 2.30 Å, 1 F at 2.41 Å and 4 O at 2.43 to 2.47 Å. A 4-fold site of O is empty, 1.21 Å from the F, 1.79 Å from the O and 1.54 Å from the F. Of the host's other atoms, these have drawn apart: Zn–O from 1.98 to 2.62 Å.", "energy_eV": {"HSE06": -1611.594}, "of_which_Kumagai_Oba_correction_eV": 0, "nearest_atoms": ["F 0.28 1.37 -0.10", "O 0.52 -1.01 1.11", "F -1.01 -0.53 -0.81", "O 0.27 -2.01 2.12", "Ga -1.59 1.27 -0.44", "Ga 0.22 -1.96 -0.55", "Zn 2.17 1.37 -0.50", "Zn 0.28 0.61 2.16", "Zn -2.99 -1.66 -0.46", "O -1.46 1.27 -2.39", "O 0.35 -1.79 -2.40", "O -3.18 0.31 -0.05", "O -1.33 -2.84 0.01", "O -1.51 1.20 1.72", "O -1.56 3.16 -0.19", "O 2.06 3.27 -0.08", "Zn 2.09 -2.80 2.15", "O 1.88 -2.82 -0.19", "Zn 0.25 3.99 -0.47", "O 2.10 1.33 1.87", "Ga -1.47 -2.79 2.03", "O 1.88 1.14 -2.43", "O -3.06 -1.74 -2.46", "In 0.24 0.22 -3.43"], "next_state_found": {"method": "HSE06", "higher_by_eV": {"HSE06": 0.08}, "net_spin_μB": 0, "structure": "One F lies between the sites, with 1 Ga at 1.82 Å and 1 Zn at 2.02 Å. One F lies between the sites, with 1 Ga at 1.89 Å, 2 Zn at 2.02 to 2.16 Å, 1 F at 2.43 Å and 2 O at 2.45 Å. One O lies 0.94 Å from a 4-fold site of O, with 1 O at 1.43 Å, 1 Ga at 1.93 Å and 1 Zn at 1.94 Å. A 4-fold site of O is empty, 1.01 Å from the F, 1.78 Å from the F and 1.79 Å from the O. Of the host's other atoms, these have drawn apart: Zn–O from 1.98 to 2.66 Å."}}, {"method": "HSE06", "charge": -1, "stable_for_fermi_levels_eV": null, "net_spin_μB": 1, "structure": "One O lies between the sites, with 2 Ga at 1.91 Å, 1 Zn at 2.24 Å and 3 O at 2.41 to 2.48 Å. One F lies between the sites, with 1 Ga at 1.88 Å, 2 Zn at 1.99 to 2.27 Å and 2 O at 2.41 to 2.45 Å. One F lies between the sites, with 1 Ga at 1.89 Å, 2 Zn at 2.00 to 2.29 Å and 2 O at 2.41 to 2.45 Å. A 4-fold site of O is empty, 1.51 Å from the O, 1.49 Å from the F and 1.48 Å from the F. Its largest moments, in μB, are 0.80 on O.", "energy_eV": {"HSE06": -1609.46}, "of_which_Kumagai_Oba_correction_eV": 0.063}, {"method": "HSE06", "charge": -2, "stable_for_fermi_levels_eV": [1.95, 2.98], "net_spin_μB": 0, "structure": "One O lies between the sites, with 1 Ga at 1.80 Å and 2 Zn at 1.97 to 2.01 Å. One F lies between the sites, with 1 Ga at 1.87 Å, 2 Zn at 1.99 to 2.18 Å and 2 O at 2.37 to 2.43 Å. One F lies between the sites, with 2 Ga at 1.90 to 1.96 Å, 1 Zn at 2.23 Å and 3 O at 2.41 to 2.46 Å. A 4-fold site of O is empty, 1.42 Å from the O, 1.57 Å from the F and 1.52 Å from the F. Of the host's other atoms, these have drawn together: In–O from 3.38 to 2.38 Å.", "energy_eV": {"HSE06": -1607.696}, "of_which_Kumagai_Oba_correction_eV": 0.376, "nearest_atoms": ["O -0.08 1.39 0.56", "F 1.32 -0.74 -0.14", "F -1.22 -0.70 -0.47", "Ga -1.67 1.20 -0.28", "Ga 0.04 -2.10 -0.18", "Zn 1.74 1.20 -0.18", "Zn 0.04 0.24 2.19", "Zn 3.25 -1.75 -0.18", "Zn -3.18 -1.75 -0.19", "O 1.66 -3.08 0.10", "O -3.27 0.33 0.27", "O -1.60 -3.01 0.19", "O 3.53 0.22 0.19", "O 0.06 -1.97 -2.14", "Zn 0.01 3.78 -0.15", "O -1.87 3.09 0.06", "O -1.63 1.13 -2.17", "O 1.92 1.15 2.21", "O -0.04 -1.80 1.88", "O 1.87 3.15 0.17", "O -1.79 1.05 2.61", "O 1.65 1.06 -2.19", "Zn -1.63 2.97 2.29", "O -3.30 -1.82 -2.19", "Ga 1.78 3.01 2.27", "O 0.13 3.96 2.14"], "next_state_found": {"method": "HSE06", "higher_by_eV": {"HSE06": 0.06}, "net_spin_μB": 0, "structure": "One O lies between the sites, with 2 Ga at 1.81 Å and 1 Zn at 2.02 Å. One F lies between the sites, with 1 Ga at 1.90 Å, 2 Zn at 1.98 to 2.23 Å and 2 O at 2.39 to 2.43 Å. One F lies between the sites, with 1 Ga at 1.90 Å, 2 Zn at 1.99 to 2.24 Å and 2 O at 2.39 to 2.42 Å. A 4-fold site of O is empty, 1.48 Å from the O, 1.53 Å from the F and 1.51 Å from the F."}}], "search": {"charges_tried": [-4, -3, -2, -1, 0, 1], "r2SCAN_relaxations_in_the_small_cell": 336, "r2SCAN_relaxations_in_the_main_cell": 28, "HSE06_relaxations": 25}, "host_crystal": {"lattice": "relaxed in r²SCAN", "primitive_cell_Å": ["6.6339 0.0247 0.0277", "-1.6478 2.8541 0.0000", "1.6985 0.9806 8.6079"], "atoms_Å": ["Ga 1.6543 2.8578 0.0470", "In 1.6927 2.8800 5.5759", "Ga 0.0327 1.9216 2.4968", "O 1.6350 2.8467 2.2002", "O 0.0520 1.9327 0.3436", "O 6.6606 1.9428 4.4664", "O 5.0066 0.9878 6.7130", "Zn 1.6929 0.9774 8.5639", "In 5.0097 2.8923 5.5897", "Zn 3.3403 1.9285 2.5878", "O 5.0529 2.9173 2.3209", "O 3.2680 1.8868 0.2505", "O 3.3670 1.9440 4.5695", "O 1.6662 0.9620 6.5822"], "static_permittivity_in_r2SCAN_xx_yy_zz": [9.2, 9.1, 17.2], "supercells": {"small": {"atoms": 84, "nearest_image_Å": 9.9}, "main": {"atoms": 168, "nearest_image_Å": 13.2, "matrix": [[-2, -3, 1], [0, 3, -1], [-1, -3, -1]], "k_point": [0.147, 0.187, -0.292]}, "large": {"atoms": 336, "nearest_image_Å": 17.3}}}, "notes_on_the_results": {"notes_with_values_in_HSE06_unless_they_name_another_method": ["F_i–F_i(+1) has a state in which atoms of the host have joined or left their sites to take the further holes, which isn't counted. It would lie under the less positive charges for a Fermi level below 0.17 eV.", "F_i(+1) is metastable: in r²SCAN the same atoms are 1.12 eV lower as another defect, which isn't counted and wasn't itself searched. There: One F lies 0.48 Å from a 4-fold site of O, with 1 Ga at 1.89 Å, 2 Zn at 2.05 to 2.41 Å and 1 O at 2.33 Å. One O lies 0.90 Å from a 4-fold site of O, with 1 O at 1.45 Å, 1 Ga at 1.86 Å and 1 Zn at 1.99 Å. Those two atoms are 2.33 Å apart. Of the host's other atoms, these have drawn apart: Ga–O from 1.89 to 2.67 Å.", "In r²SCAN, at some Fermi levels, the atoms of F_i are lower as another defect of charge +1, which isn't counted. There: One F lies 0.48 Å from a 4-fold site of O, with 1 Ga at 1.89 Å, 2 Zn at 2.05 to 2.41 Å and 1 O at 2.33 Å. One O lies 0.90 Å from a 4-fold site of O, with 1 O at 1.45 Å, 1 Ga at 1.86 Å and 1 Zn at 1.99 Å. Those two atoms are 2.33 Å apart. Of the host's other atoms, these have drawn apart: Ga–O from 1.89 to 2.67 Å."]}, "run_times": ["search of many r²SCAN relaxations, four at a time, in the small cell, 8 runs (85 to 86 atoms): 848 to 2,932 s each on 16 vCPUs (AMD EPYC, Intel Xeon).", "r²SCAN relaxation, in the main cell, 29 runs: 72 to 296 s each on 8 vCPUs (AMD EPYC, Intel Xeon).", "HSE06 band edges, in the primitive cell (14 atoms): 20 s on 32 vCPUs (AMD EPYC).", "r²SCAN band edges, in the primitive cell, 2 runs (14 atoms): 8 to 75 s each on 32 vCPUs (AMD EPYC).", "HSE06 relaxation, in the main cell, 26 runs: 7 to 41 s each on one H100.", "r²SCAN relaxation, in the large cell: 64 s on 32 vCPUs (AMD EPYC).", "r²SCAN relaxation, in the large cell, 2 runs: 7 s each on one H100.", "PBE0 relaxation, in the main cell, 3 runs: 6 to 7 s each on one H100.", "PBE0 band edges, in the primitive cell (14 atoms): 19 s on 32 vCPUs (AMD EPYC)."]}